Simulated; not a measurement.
{"formula": "CaIrAsO6", "space_group": "P-31c", "property": "Bader charges", "method": {"name": "r²SCAN, with Bader's analysis of the density", "program": "our DFT code", "known_error": "In our tests on over 100 crystals, our DFT code's and VASP's mean charges of an element differed by 0.01 e in the median, and by about 0.3 e at most, in perchlorates, where our DFT code's match a calculation with all the electrons."}, "notes": ["A Bader charge is not an oxidation state: in a salt it's usually smaller, and in an alloy it also counts how the atoms share the space.", "Our own script averages the atoms' charges, and gives any maximum of the density on a bond between two like atoms of a non-metal or metalloid to those atoms.", "The values leave out spin–orbit coupling.", "The remaining notes are on the crystal's structure and ground state.", "With spin–orbit coupling a gap in r²SCAN is usually too narrow, so it needn't be nearer the real one than the gap without.", "The magnetic orders were compared without spin–orbit coupling, which is strong on Ir, and can change which is lowest.", "r²SCAN can choose the wrong magnetic order, or give one to a crystal that really has none."], "caution": "The crystal's structure or ground state is in some doubt; see the notes after the results.", "structure": {"cell": {"a": 5.041, "c": 10.016}, "sites": [["Ca", "2b", 0, 0, 0], ["Ir", "2c", "1/3", "2/3", 0.25], ["As", "2d", "2/3", "1/3", 0.25], ["O", "12i", 0.017, 0.3803, 0.6464]], "relaxed_in": "r²SCAN", "starting_structure": "a calculated one from the Alexandria database"}, "values": {"mean_charges_e": {"Ca": 1.68, "Ir": 2.07, "As": 2.81, "O": -1.09}, "mean_basin_volumes_Å3": {"Ca": 12.3, "Ir": 11.6, "As": 6.0, "O": 13.4}}, "ground_state": {"method": "r²SCAN", "program": "our DFT code", "energy_above_hull_meV_per_atom": 50, "magnetic_order": "antiferromagnetic", "kind_of_order_is_decided_in_this_method": false}, "notes_on_the_results": {"notes": ["The remaining notes are on the crystal's structure and ground state.", "The magnetic order is undecided, since the lowest states are too close to rank with confidence.", "Without a U, the gap in r²SCAN of a compound with moments on an open d shell can be several times too narrow.", "By the formula's charges, its Ir has four 5d electrons, and in an octahedron spin–orbit coupling usually leaves such an ion with no moment (J = 0). So the real crystal may well have no moments on Ir, and no order of them. In our tests K₂OsBr₆ and Ba₂YIrO₆ kept their moments even with the coupling, though both are really non-magnetic (Warzanowski et al., doi:10.1103/PhysRevB.108.125120, 2023; and Hammerath et al., arXiv:1707.06027, 2017)."]}, "run_times": {"this_property": ["Our DFT code, r²SCAN single point with Bader charges (18 atoms, 256 k-points, spin-polarised): 28 s on 16 vCPUs (AMD EPYC)."]}}